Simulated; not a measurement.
{"subject": "4H-SiC with Cd on 6.25% of the Si sites (3.0×10²¹ cm⁻³)", "series": ["Dopants on 6.25% of the Si sites of 4H-SiC (3.0×10²¹ cm⁻³)", "Cd on Si in 4H-SiC"], "host": {"name": "4H-SiC", "space_group": "P6_3mc", "conventional_vectors_ang": {"a": [1.539, -2.665, 0.0], "b": [-3.078, 0.0, 0.0], "c": [0.0, 0.0, -10.077]}, "about": "Its lattice was relaxed beforehand in our DFT code, with r²SCAN.", "conduction_edge_at": "M", "valence_edge_at": "Γ"}, "cell": {"about": "One neutral dopant in a periodic cell with the undoped lattice, so the dopants form an ordered array, all of them substitutional, with no pairs, clusters or compensating defects. It doesn't show whether so much can be dissolved, or how much of it would be active in a real sample. In particular, one neutral dopant can't form a negative DX centre by taking another's electron.", "formula": "Si15C16Cd", "nearest_dopants_apart_ang": 6.2, "vectors_ang": [[6.156, 0.0, 0.0], [-3.078, 5.331, 0.0], [0.0, 0.0, 10.077]]}, "structure": {"method": "r²SCAN in VASP 6.6.1 (our patched build), on a k-mesh of 4×4×4, shifted off Γ, with our own optimiser. PBEsol first relaxed 12 starts with no symmetry in a cell of 72 atoms: the dopant on each of the 2 distinct sites, and on the best one or two, with its neighbours moved out or in, with a bond broken in either of two ways, and shaken. r²SCAN then relaxed the lowest few there, each with the symmetry that it nearly had, and the best once more with no symmetry and a bond stretched. The lowest, and up to three others that might be lower at this concentration, were then relaxed in this cell. A form with less symmetry is taken only if it's lower by about 0.03 eV. In r²SCAN, a dopant whose valence differs from the replaced atom's began with a moment, and unless one is given lost it, or was lower without it. A hybrid's own relaxation, which wasn't run, might trap a carrier that this leaves free. On a k-mesh of 6×6×6, shifted off Γ, the best form's forces were large, so it was relaxed again there. The other forms' energies are from before that, on the first mesh.", "site": "Si 2b, beside 4 C (hexagonal)", "point_group": "3m", "keeps_the_site's_symmetry": true, "dopant's_move_ang": 0.04, "bonds_ang": ["C 2.103", "C 2.147", "C 2.147", "C 2.147"], "moment_bohr_magnetons": 0.32, "the_replaced_atom's_bonds_ang": ["C 1.886", "C 1.886", "C 1.886", "C 1.895"], "atoms_near_the_dopant_ang": ["Cd 0.000 0.000 0.000", "C 0.000 0.000 2.103", "C 1.732 1.000 -0.781", "C -1.732 1.000 -0.781", "C 0.000 -2.000 -0.781"], "other_forms": [{"energy_over_it_eV": 0.07, "site": "Si 2a, beside 4 C (quasi-cubic)", "point_group": "3m", "keeps_the_site's_symmetry": true, "dopant's_move_ang": 0.07, "bonds_ang": ["C 2.096", "C 2.151", "C 2.151", "C 2.151"], "moment_bohr_magnetons": 0.66}], "notes": ["Another site or form lies close, and the other methods might prefer it."]}, "lattice_strain": {"method": "r²SCAN in VASP 6.6.1 (our patched build): the doped cell's stress, less the undoped cell's and corrected for the plane waves' cutoff and the forces left on its atoms, over the host's stiffness. This is the strain that would free the cell, to first order, averaged over the dopant's orientations. It includes the free carriers' own effect. The bands below are at the undoped lattice, and the gap's further change is the undoped host's under this strain, in r²SCAN.", "known_error": "Against measured lattices, for 17 dopants in Si, Ge, diamond, GaAs, GaSb and two oxides, the median error in the strain over the dopants' density was 0.25 Å³, or 9%, with every sign right, which passed our check. In those oxides, Nb's in SrTiO₃ was 1% too large, and Sn's in In₂O₃ 37% too small. It has no layered host.", "mean_linear_strain_percent": 1.003, "by_axis_percent": {"across c": 0.667, "along c": 1.674}, "linear_strain_over_the_dopants'_density_ang3": 3.32, "gap's_further_change_eV": -0.077}, "bands": {"method": "Each method is a self-consistent run in VASP 6.6.1 (our patched build) on the structure above, with a Gaussian smearing of 0.08 eV and no spin–orbit coupling. Our own script unfolds its orbitals by projecting them on the host's Bloch states. A doped cell's band edge is where most of the weight of the host's edge state has gone, so the dopant's own states may lie in the gap beyond it. Where the dopant splits degenerate states, an edge or valley is the mean of those that fold onto one k-point of the cell. Changes are from the same cell with no dopant, and an edge's own shift is against the mean potential at the cores of the host's atoms beyond the dopant's neighbours. A share on an atom is that of the weight within all the atoms' spheres. Carriers count as free where over half of their orbital (or 35%, if that gives a whole number of them) lies on the host's few states nearest the edge, or nearly all on its nearest dozen, and the edge itself holds some. Two filled orbitals that share one such state evenly count as one. The plane waves reach 430 eV, with the PAW files C_GW, Cd_GW and Si_GW. Levels are from the doped cell's valence edge, and their ranges are over the k-points that were run. The dopant's own are the states with over a quarter of their weight on it, within the energies that were looked at. For these levels, an edge that isn't well defined is taken as the undoped cell's, aligned by the potential at the cores, or, in a cell with no free carriers or partly filled band, as its lowest empty level, if that is higher.", "known_error": "Which of a dopant's carriers are bound, and its own levels, weren't checked against measurements, and one dopant in a cell can't be a mixture of charge states. Mo on 6.25% of In₂O₃'s In sites has no free electrons here in HSE06, though measured Mo-doped films have 2 to 5×10²⁰ cm⁻³. In our tests on F in ZnO and Al in Si, a cutoff of 620 eV with finer grids moved the meta-GGAs' change of gap, Fermi level and mass by at most 1%. For Al in 54 atoms of Si, a finer k-mesh moved HSE06's by 3%, 1% and under 1%. The array's shape matters. For 147 dopants in two shapes of cell, scaled to one concentration, r²SCAN's change of gap differed by a median of 0.012 eV (28% of it), and for one in ten by over 0.04 eV, or more than its own size.", "HSE06, a screened hybrid": {"k_mesh": "3×3×3, through Γ", "spin": "It was started with a moment, and the array's moments are all parallel. An edge's level is the two spins' mean.", "outcome": "It gives no free carriers to the host's bands. The Fermi level lies in a partly filled band of the dopant's own making.", "moment_bohr_magnetons": {"in_the_dopant's_sphere": 0.03, "in_its_neighbours'": 0.09}, "undoped_gap_eV": 3.137, "conduction_edge": {"note": "It isn't well defined, since the dopant spreads its weight over levels that lie well apart.", "split_in_the_minority_spin_between": [{"shift_eV": -0.007, "weight_percent": 21}, {"shift_eV": 0.19, "weight_percent": 24}, {"shift_eV": 0.559, "weight_percent": 33}, {"shift_eV": 0.748, "weight_percent": 9}]}, "valence_edge": {"note": "It isn't well defined, since the dopant spreads its weight over levels that lie well apart.", "split_in_the_majority_spin_between": [{"shift_eV": -0.236, "weight_percent": 69}, {"shift_eV": 1.306, "weight_percent": 19}]}, "valence_band_at_the_level_that_one_hole_for_each_dopant_would_reach": {"slope_over_the_undoped_band's": 0.73, "at_each_pair_of_k_points": [0.93, 0.61, 0.7], "with_only_the_seven_nearest_put_down_to_the_array": 0.7, "with_the_array's_own_slowing": 0.58, "weight_kept_percent": 61, "on_the_dopant_percent": 0.9, "mostly_in_its_shell": "p", "on_the_replaced_atom_when_undoped_percent": 1.8}, "impurity_bands_in_the_gap": [{"spin": "majority", "range_at_its_few_k_points_eV": [-0.05, 1.31], "on_the_dopant_percent": 20, "on_its_neighbours_percent": 45, "can_hold_electrons": 1}, {"spin": "minority", "range_at_its_few_k_points_eV": [0.01, 1.51], "on_the_dopant_percent": 20, "on_its_neighbours_percent": 44, "can_hold_electrons": 1}, {"spin": "majority", "range_at_its_few_k_points_eV": [0.3, 1.31], "on_the_dopant_percent": 21, "on_its_neighbours_percent": 56, "can_hold_electrons": 1}, {"spin": "minority", "range_at_its_few_k_points_eV": [0.51, 1.51], "on_the_dopant_percent": 22, "on_its_neighbours_percent": 58, "can_hold_electrons": 1}], "energies_looked_at_eV": [-1.4, 6.6], "notes": ["Its k-mesh is too coarse to give a wide band's mean level or filling, and may part one such band into several entries."]}, "r²SCAN, a meta-GGA": {"k_mesh": "6×6×6, shifted off Γ", "spin": "It was started with a moment, and the array's moments are all parallel. An edge's level is the two spins' mean.", "outcome": "It gives no free carriers to the host's bands. The Fermi level lies in a partly filled band of the dopant's own making.", "moment_bohr_magnetons": {"in_the_dopant's_sphere": 0.04, "in_its_neighbours'": 0.16}, "undoped_gap_eV": 2.605, "conduction_edge": {"note": "It isn't well defined, since the dopant spreads its weight over levels that lie well apart.", "split_in_the_minority_spin_between": [{"shift_eV": -0.011, "weight_percent": 21}, {"shift_eV": 0.186, "weight_percent": 24}, {"shift_eV": 0.584, "weight_percent": 32}, {"shift_eV": 0.78, "weight_percent": 9}]}, "valence_edge": {"note": "It isn't well defined, since the dopant spreads its weight over levels that lie well apart.", "split_in_the_majority_spin_between": [{"shift_eV": -0.242, "weight_percent": 67}, {"shift_eV": 0.894, "weight_percent": 21}]}, "impurity_bands_in_the_gap": [{"spin": "majority", "mean_eV": 0.24, "range_eV": [-0.03, 0.89], "filled_percent": 82, "on_the_dopant_percent": 20, "on_its_neighbours_percent": 45, "can_hold_electrons": 1}, {"spin": "minority", "mean_eV": 0.35, "range_eV": [0.01, 1.14], "filled_percent": 79, "on_the_dopant_percent": 21, "on_its_neighbours_percent": 45, "can_hold_electrons": 1}, {"spin": "majority", "mean_eV": 0.59, "range_eV": [0.05, 0.89], "filled_percent": 34, "on_the_dopant_percent": 21, "on_its_neighbours_percent": 57, "can_hold_electrons": 1}, {"spin": "minority", "mean_eV": 0.81, "range_eV": [0.26, 1.14], "filled_percent": 5, "on_the_dopant_percent": 21, "on_its_neighbours_percent": 57, "can_hold_electrons": 1}], "energies_looked_at_eV": [-1.3, 6.1]}, "TASK, a meta-GGA made for band gaps": {"k_mesh": "6×6×6, shifted off Γ", "spin": "It was started with a moment, and the array's moments are all parallel. An edge's level is the two spins' mean.", "outcome": "It gives no free carriers to the host's bands. The Fermi level lies in a partly filled band of the dopant's own making.", "moment_bohr_magnetons": {"in_the_dopant's_sphere": 0.04, "in_its_neighbours'": 0.16}, "undoped_gap_eV": 2.955, "conduction_edge": {"note": "It isn't well defined, since the dopant spreads its weight over levels that lie well apart.", "split_in_the_minority_spin_between": [{"shift_eV": 0.012, "weight_percent": 22}, {"shift_eV": 0.23, "weight_percent": 31}, {"shift_eV": 0.631, "weight_percent": 26}, {"shift_eV": 0.872, "weight_percent": 8}]}, "valence_edge": {"note": "It isn't well defined, since the dopant spreads its weight over levels that lie well apart.", "split_in_the_majority_spin_between": [{"shift_eV": -0.247, "weight_percent": 67}, {"shift_eV": 0.966, "weight_percent": 21}]}, "impurity_bands_in_the_gap": [{"spin": "majority", "mean_eV": 0.26, "range_eV": [-0.03, 0.97], "filled_percent": 82, "on_the_dopant_percent": 21, "on_its_neighbours_percent": 45, "can_hold_electrons": 1}, {"spin": "minority", "mean_eV": 0.37, "range_eV": [0.02, 1.21], "filled_percent": 79, "on_the_dopant_percent": 21, "on_its_neighbours_percent": 45, "can_hold_electrons": 1}, {"spin": "majority", "mean_eV": 0.64, "range_eV": [0.07, 0.97], "filled_percent": 33, "on_the_dopant_percent": 21, "on_its_neighbours_percent": 57, "can_hold_electrons": 1}, {"spin": "minority", "mean_eV": 0.86, "range_eV": [0.27, 1.21], "filled_percent": 5, "on_the_dopant_percent": 22, "on_its_neighbours_percent": 57, "can_hold_electrons": 1}], "energies_looked_at_eV": [-1.4, 6.5]}, "LAK, a meta-GGA made for gaps and bonding": {"k_mesh": "6×6×6, shifted off Γ", "spin": "It was started with a moment, and the array's moments are all parallel. An edge's level is the two spins' mean.", "outcome": "It gives no free carriers to the host's bands. The Fermi level lies in a partly filled band of the dopant's own making.", "moment_bohr_magnetons": {"in_the_dopant's_sphere": 0.04, "in_its_neighbours'": 0.15}, "undoped_gap_eV": 3.008, "conduction_edge": {"note": "It isn't well defined, since the dopant spreads its weight over levels that lie well apart.", "split_in_the_minority_spin_between": [{"shift_eV": -0.011, "weight_percent": 22}, {"shift_eV": 0.184, "weight_percent": 26}, {"shift_eV": 0.52, "weight_percent": 31}, {"shift_eV": 0.732, "weight_percent": 9}]}, "valence_edge": {"note": "It isn't well defined, since the dopant spreads its weight over levels that lie well apart.", "split_in_the_majority_spin_between": [{"shift_eV": -0.233, "weight_percent": 68}, {"shift_eV": 1.034, "weight_percent": 20}]}, "valence_band_at_the_level_that_one_hole_for_each_dopant_would_reach": {"slope_over_the_undoped_band's": 0.75, "at_each_pair_of_k_points": [0.92, 0.59, 0.84, 0.69], "with_only_the_seven_nearest_put_down_to_the_array": 0.73, "with_the_array's_own_slowing": 0.58, "weight_kept_percent": 60, "on_the_dopant_percent": 1.0, "mostly_in_its_shell": "p", "on_the_replaced_atom_when_undoped_percent": 1.8}, "impurity_bands_in_the_gap": [{"spin": "majority", "mean_eV": 0.36, "range_eV": [0.08, 1.03], "filled_percent": 82, "on_the_dopant_percent": 21, "on_its_neighbours_percent": 46, "can_hold_electrons": 1}, {"spin": "minority", "mean_eV": 0.46, "range_eV": [0.12, 1.27], "filled_percent": 79, "on_the_dopant_percent": 22, "on_its_neighbours_percent": 46, "can_hold_electrons": 1}, {"spin": "majority", "mean_eV": 0.72, "range_eV": [0.2, 1.03], "filled_percent": 33, "on_the_dopant_percent": 21, "on_its_neighbours_percent": 57, "can_hold_electrons": 1}, {"spin": "minority", "mean_eV": 0.93, "range_eV": [0.39, 1.27], "filled_percent": 5, "on_the_dopant_percent": 22, "on_its_neighbours_percent": 58, "can_hold_electrons": 1}], "energies_looked_at_eV": [-1.3, 6.5]}}, "run_times": ["PBEsol relaxation of a doped cell in VASP, 12 runs (72 atoms): 265 to 502 s each on 8 vCPUs (AMD EPYC, Intel Xeon).", "r²SCAN relaxation of a doped cell in VASP, 3 runs (72 atoms): 855 to 3,331 s each on 32 vCPUs (AMD EPYC, Intel Xeon).", "r²SCAN relaxation of a doped cell in VASP, 3 runs (32 atoms): 449 to 811 s each on 16 vCPUs (AMD EPYC).", "r²SCAN stress of the doped cell in VASP, 2 runs (32 atoms): 594 to 609 s each on 16 vCPUs (AMD EPYC).", "r²SCAN stress of the undoped cell in VASP (32 atoms): 356 s on 8 vCPUs (AMD EPYC).", "r²SCAN bands of the doped cell in VASP (32 atoms): 476 s on 16 vCPUs (AMD EPYC).", "r²SCAN bands of the undoped cell in VASP (32 atoms): 273 s on 16 vCPUs (AMD EPYC).", "TASK bands of the doped cell in VASP (32 atoms): 569 s on 16 vCPUs (AMD EPYC).", "TASK bands of the undoped cell in VASP (32 atoms): 195 s on 16 vCPUs (AMD EPYC).", "LAK bands of the doped cell in VASP (32 atoms): 567 s on 16 vCPUs (AMD EPYC).", "LAK bands of the undoped cell in VASP (32 atoms): 272 s on 16 vCPUs (AMD EPYC).", "HSE06 bands of the doped cell in VASP (32 atoms): 2,696 s on 32 vCPUs (AMD EPYC).", "HSE06 bands of the undoped cell in VASP (32 atoms): 653 s on 32 vCPUs (AMD EPYC)."]}